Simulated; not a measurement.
{"material": "amorphous SiO₂/largely crystalline HfO₂ with an oxide layer of 75% Ta and 25% P", "family": "dipole layers between amorphous silica and largely crystalline hafnia", "design": {"dopant": "Ta", "codopant": "P", "share": 25}, "added_cations_1e14_per_cm2": {"P": 1.81, "Ta": 5.44}, "method": "Learned potentials made this structure. NEP89 quenched the two films, and PET-MAD relaxed them, and then, with every mass set to 25 u, melted the middle of the stack at 5000 K, held it at 3200 K for 4.5 ps, cooled it to 1400 K in 9 ps and then to 100 K, and relaxed it. r²SCAN at 500 eV (PAW, Γ point, dipole correction) then relaxed it for up to 12 steps, towards 0.12 eV/Å. Atoms tagged 0 stayed where the potentials put them, and those tagged 2 moved as one body. The undoped stacks' and crystalline oxides' values were calculated beforehand in the DFT code, with the same PAW files. A threshold shift is the vacuum step of a blank, which is the same stack with a layer of HfO₂, less this stack's. In trials with P alone, no chain of bonds joined the silica to the hafnia in 3 of 16 cells. The shift of such a cell is that of two separate faces with the oxide between them, and not of a bonded gate stack.", "check_against_measurements": "This method missed its check: for six elements, differences between mean shifts were 0.32 V off, where 0.25 was allowed and predicting no change gives 0.44. That supports a large change's direction, and not its size. The other quantities are unchecked.", "limits": "There is no silicon channel, gate metal or fixed charge, and the layer was put at the interface by hand. The potentials have no explicit long-range electrostatics. PET-MAD's energies favour large dipoles more than r²SCAN's do, so it probably exaggerates differences between layers. The slab's free faces can set its gap. The melt's height is fixed by an assumed volume for each oxide, which the added thickness mostly repeats.", "note": "This is one small glass. Its step scatters from glass to glass by 0.6 to 1.2 V, depending on the layer, so only the mean of many is a prediction. A state's shares are as the DFT code divides it among the atoms, and another division would give other shares.", "zero_of_the_shifts": "The blank only adds HfO₂ to HfO₂, which should shift nothing, yet its vacuum step lies 0.26 ± 0.05 V from that of the stack with no layer, for an unknown cause. So the zero of these shifts is unsure by about that much, and those from the blank were mostly more negative than the measured ones. This layer's mean shift is negative from the blank and positive from the stack with no layer, so the calculation doesn't show which way it moves a threshold.", "threshold_shift_of_all_cells_V": {"mean": -0.209, "standard_error": 0.077, "cells": 125, "mean_from_the_stack_with_no_layer": 0.042}, "r2SCAN": {"vacuum_step_hafnia_less_silica_eV": -1.544, "slab_gap_eV": 3.967, "highest_filled_state_shares": {"O": 0.95, "Si": 0.0, "Hf": 0.04, "P": 0.0, "Ta": 0.01}, "lowest_empty_state_shares": {"O": 0.35, "Si": 0.01, "Hf": 0.11, "P": 0.0, "Ta": 0.53}, "threshold_shift_V": -0.362, "largest_force_left_eV_per_angstrom": 0.115, "dopants": {"P": {"effective_coordination_number": 3.97, "oxygen_bond_angstrom": 1.535, "share_of_its_oxygens_on_Si": 0.25, "share_of_its_oxygens_on_Hf": 0.62}, "Ta": {"effective_coordination_number": 5.31, "oxygen_bond_angstrom": 1.949, "share_of_its_oxygens_on_Si": 0.19, "share_of_its_oxygens_on_Hf": 0.78}}, "Si_O_Si_bridges": 43, "oxygens_on_one_Si": 10, "O_O_bonds": 0}, "structure_from_the_learned_potentials": {"cell_angstrom": [10.5, 10.5, 30.0], "elements": "O O O O O Si O Si O O O O Si O Si O Si O Si O O O O Si O Si Si Si O Si O O O Si O Si Si O Si Si O O Si O O Si O Si O O O O O O O Si Si O O O O Si O O O O O O Si O O Si O Hf O O O O Hf Hf O O Hf O O Hf O O Hf O Hf O O O O O Hf O Hf O O O O O O O Hf O O O Hf Hf Hf O O Hf O Hf Hf O O O Hf Hf Hf O O O O O O Hf Hf Hf O O Hf O O O O O O Hf O O O P Ta Ta Ta O Ta O P O Ta O O Ta O O O O O O O O O O O O", "tags": "0001011101010110011000000001011011100000001011011100110001011111101111011222212112112211212122221211222212212112211212122211112221121112111112121111111111111111111111111111", "positions_angstrom": [[1.98, 3.914, 8.042], [7.871, 2.614, 8.16], [5.545, 5.747, 6.664], [3.362, 2.569, 10.5], [4.013, 0.08, 6.084], [2.267, 1.878, 11.498], [4.835, 4.513, 11.128], [1.044, 4.48, 11.738], [9.98, 6.447, 5.282], [7.839, 3.529, 13.009], [4.756, 4.007, 8.431], [5.459, 8.371, 10.626], [0.583, 4.335, 8.771], [8.735, 10.362, 13.355], [3.985, 8.353, 11.293], [0.914, 9.46, 9.021], [7.845, 2.907, 6.545], [1.044, 2.877, 11.801], [2.169, 10.278, 9.55], [8.814, 4.104, 6.024], [8.344, 1.584, 5.709], [6.611, 7.559, 8.341], [1.002, 4.284, 5.628], [5.262, 9.753, 6.7], [1.362, 9.98, 6.508], [8.335, 0.04, 6.232], [10.143, 5.045, 6.122], [6.928, 0.975, 10.444], [5.351, 8.254, 6.076], [7.806, 7.318, 13.363], [8.429, 1.588, 10.439], [2.798, 0.661, 8.335], [10.146, 4.878, 12.47], [7.114, 10.054, 13.07], [2.759, 1.175, 12.868], [9.176, 7.733, 5.92], [5.084, 4.227, 6.862], [10.095, 8.07, 7.217], [2.203, 3.553, 6.454], [0.196, 9.522, 7.573], [6.27, 3.27, 6.294], [4.989, 9.603, 8.287], [6.783, 3.239, 14.194], [9.394, 0.018, 7.487], [7.068, 10.097, 9.584], [4.713, 3.334, 9.977], [2.123, 1.965, 6.149], [3.944, 5.47, 12.159], [5.473, 2.377, 13.825], [4.43, 7.796, 16.021], [6.756, 10.362, 6.571], [8.835, 9.25, 5.303], [3.578, 6.81, 11.327], [6.567, 0.553, 11.961], [10.26, 2.956, 8.944], [2.582, 0.539, 6.736], [6.294, 7.138, 6.793], [3.117, 9.21, 10.257], [7.734, 7.048, 6.113], [1.79, 8.713, 15.932], [8.462, 4.168, 10.489], [8.59, 4.629, 12.059], [7.133, 8.535, 12.555], [4.703, 5.814, 13.554], [1.547, 0.726, 10.658], [10.331, 5.324, 7.725], [6.526, 4.53, 15.148], [0.93, 5.015, 10.197], [8.749, 2.859, 9.51], [6.287, 10.224, 14.424], [3.7, 4.014, 6.046], [6.074, 8.852, 9.228], [5.872, 2.16, 10.036], [1.91, 7.323, 23.19], [5.408, 0.64, 24.718], [0.16, 0.954, 22.892], [5.406, 3.447, 24.656], [10.095, 4.973, 19.525], [8.911, 2.073, 23.185], [2.592, 10.039, 13.918], [10.067, 10.034, 18.478], [1.908, 0.64, 24.713], [2.947, 1.663, 17.187], [3.761, 8.968, 12.789], [5.411, 8.7, 24.664], [5.411, 7.324, 23.195], [6.036, 5.899, 17.226], [1.985, 10.098, 20.711], [3.661, 9.989, 24.29], [1.887, 7.473, 21.023], [0.161, 9.991, 24.288], [0.09, 6.56, 17.59], [3.659, 0.955, 22.898], [8.91, 5.888, 24.715], [5.405, 5.887, 24.718], [7.164, 8.732, 22.713], [3.655, 3.443, 20.496], [0.159, 6.207, 22.896], [0.306, 3.424, 20.579], [7.302, 0.361, 19.532], [1.908, 5.887, 24.711], [3.659, 6.207, 22.895], [1.906, 3.448, 24.651], [7.159, 6.208, 22.903], [5.464, 2.209, 21.02], [3.653, 3.477, 22.701], [0.157, 4.736, 24.28], [6.418, 2.765, 18.73], [0.159, 8.728, 22.71], [9.93, 7.388, 19.904], [1.181, 6.323, 19.372], [3.656, 4.737, 24.282], [5.408, 2.073, 23.189], [1.029, 1.274, 16.503], [1.55, 8.367, 18.586], [7.161, 9.99, 24.294], [5.095, 10.074, 20.272], [1.908, 2.072, 23.182], [7.029, 3.509, 20.578], [1.913, 8.698, 24.659], [8.908, 3.449, 24.654], [0.154, 3.478, 22.697], [5.591, 6.274, 19.415], [10.477, 8.51, 17.112], [0.234, 9.153, 20.508], [8.883, 2.696, 20.999], [7.158, 3.481, 22.703], [7.16, 0.958, 22.904], [8.911, 8.7, 24.667], [5.89, 0.424, 17.207], [4.599, 2.534, 16.472], [7.158, 4.738, 24.287], [7.055, 9.146, 20.604], [3.489, 8.856, 20.612], [8.915, 9.598, 21.072], [8.914, 0.641, 24.715], [7.221, 3.837, 17.094], [2.001, 2.392, 21.167], [4.111, 7.704, 18.92], [5.362, 7.592, 21.108], [2.431, 4.9, 12.451], [3.668, 8.731, 22.708], [3.777, 1.943, 19.044], [8.911, 7.326, 23.195], [7.27, 7.521, 19.445], [5.333, 4.795, 20.786], [8.64, 5.109, 16.993], [3.215, 4.841, 17.354], [5.477, 1.174, 15.436], [3.129, 8.418, 17.31], [5.642, 0.987, 18.999], [4.173, 4.676, 18.578], [5.393, 6.231, 15.421], [7.894, 6.061, 12.371], [9.75, 9.415, 14.056], [3.395, 10.167, 17.83], [8.767, 6.378, 18.415], [0.576, 2.106, 19.078], [8.586, 7.901, 17.325], [10.146, 1.315, 17.757], [8.735, 2.435, 17.514], [3.864, 5.038, 15.991], [2.486, 6.17, 17.644], [9.32, 7.929, 13.773], [3.633, 0.466, 15.366], [7.26, 2.286, 15.481], [2.265, 3.647, 17.334], [0.632, 9.64, 13.466], [2.048, 4.725, 20.285], [9.71, 9.686, 15.542], [7.4, 5.028, 19.251], [6.954, 7.094, 14.694]]}, "structure_after_r2SCAN": {"cell_angstrom": [10.5, 10.5, 30.0], "elements": "O O O O O Si O Si O O O O Si O Si O Si O Si O O O O Si O Si Si Si O Si O O O Si O Si Si O Si Si O O Si O O Si O Si O O O O O O O Si Si O O O O Si O O O O O O Si O O Si O Hf O O O O Hf Hf O O Hf O O Hf O O Hf O Hf O O O O O Hf O Hf O O O O O O O Hf O O O Hf Hf Hf O O Hf O Hf Hf O O O Hf Hf Hf O O O O O O Hf Hf Hf O O Hf O O O O O O Hf O O O P Ta Ta Ta O Ta O P O Ta O O Ta O O O O O O O O O O O O", "tags": "0001011101010110011000000001011011100000001011011100110001011111101111011222212112112211212122221211222212212112211212122211112221121112111112121111111111111111111111111111", "positions_angstrom": [[1.98, 3.914, 8.042], [7.871, 2.614, 8.16], [5.545, 5.747, 6.664], [3.377, 2.591, 10.461], [4.013, 0.08, 6.084], [2.318, 1.885, 11.481], [4.913, 4.505, 11.076], [1.159, 4.507, 11.73], [9.98, 6.447, 5.282], [8.001, 3.536, 12.823], [4.756, 4.007, 8.431], [5.501, 8.447, 10.617], [0.583, 4.335, 8.771], [8.879, 10.441, 13.178], [4.022, 8.368, 11.254], [0.914, 9.46, 9.021], [7.845, 2.907, 6.545], [1.142, 2.911, 11.868], [2.154, 10.301, 9.558], [8.814, 4.104, 6.024], [8.344, 1.584, 5.709], [6.611, 7.559, 8.341], [1.002, 4.284, 5.628], [5.262, 9.753, 6.7], [1.362, 9.98, 6.508], [8.335, 0.04, 6.232], [10.143, 5.045, 6.122], [6.952, 0.986, 10.365], [5.351, 8.254, 6.076], [8.024, 7.382, 13.179], [8.437, 1.626, 10.429], [2.798, 0.661, 8.335], [10.26, 4.938, 12.429], [7.267, 10.063, 12.916], [2.906, 1.159, 12.79], [9.176, 7.733, 5.92], [5.084, 4.227, 6.862], [10.095, 8.07, 7.217], [2.203, 3.553, 6.454], [0.196, 9.522, 7.573], [6.27, 3.27, 6.294], [4.989, 9.603, 8.287], [6.969, 3.237, 14.008], [9.394, 0.018, 7.487], [7.121, 10.118, 9.495], [4.734, 3.325, 9.946], [2.123, 1.965, 6.149], [4.051, 5.51, 12.063], [5.654, 2.377, 13.67], [4.681, 7.811, 15.797], [6.756, 10.362, 6.571], [8.835, 9.25, 5.303], [3.649, 6.816, 11.19], [6.593, 0.541, 11.869], [10.26, 2.956, 8.944], [2.582, 0.539, 6.736], [6.294, 7.138, 6.793], [3.116, 9.263, 10.288], [7.734, 7.048, 6.113], [2.066, 8.771, 15.678], [8.545, 4.245, 10.381], [8.733, 4.686, 11.942], [7.35, 8.572, 12.345], [4.896, 5.9, 13.39], [1.524, 0.786, 10.629], [10.331, 5.324, 7.725], [6.762, 4.542, 14.945], [1.002, 5.002, 10.181], [8.758, 2.88, 9.489], [6.485, 10.158, 14.299], [3.7, 4.014, 6.046], [6.106, 8.874, 9.204], [5.876, 2.144, 9.967], [2.295, 7.297, 22.897], [5.792, 0.614, 24.425], [0.544, 0.928, 22.599], [5.791, 3.421, 24.363], [10.453, 4.919, 19.23], [9.295, 2.047, 22.892], [2.721, 10.036, 13.878], [10.394, 10.021, 18.186], [2.292, 0.615, 24.42], [3.209, 1.674, 17.026], [3.853, 8.911, 12.778], [5.796, 8.674, 24.371], [5.795, 7.298, 22.902], [6.329, 5.948, 17.02], [2.344, 10.08, 20.437], [4.045, 9.963, 23.996], [2.256, 7.46, 20.724], [0.546, 9.965, 23.995], [0.414, 6.553, 17.314], [4.044, 0.929, 22.605], [9.295, 5.862, 24.422], [5.79, 5.861, 24.425], [7.548, 8.706, 22.42], [4.017, 3.456, 20.234], [0.544, 6.181, 22.603], [0.678, 3.36, 20.263], [7.673, 0.371, 19.258], [2.293, 5.861, 24.418], [4.044, 6.182, 22.602], [2.291, 3.422, 24.358], [7.544, 6.182, 22.61], [5.854, 2.194, 20.744], [4.038, 3.451, 22.408], [0.542, 4.71, 23.987], [6.77, 2.773, 18.465], [0.544, 8.702, 22.417], [10.265, 7.347, 19.654], [1.502, 6.286, 19.108], [4.04, 4.711, 23.989], [5.793, 2.047, 22.896], [1.347, 1.25, 16.176], [1.826, 8.347, 18.316], [7.546, 9.964, 24.001], [5.474, 10.073, 20.032], [2.293, 2.046, 22.889], [7.408, 3.5, 20.302], [2.297, 8.672, 24.366], [9.293, 3.423, 24.361], [0.539, 3.452, 22.404], [5.948, 6.272, 19.158], [10.752, 8.504, 16.832], [0.61, 9.122, 20.225], [9.263, 2.662, 20.701], [7.542, 3.456, 22.41], [7.544, 0.932, 22.611], [9.296, 8.674, 24.374], [6.218, 0.408, 16.988], [4.853, 2.516, 16.32], [7.542, 4.712, 23.994], [7.445, 9.148, 20.317], [3.865, 8.864, 20.345], [9.296, 9.591, 20.785], [9.299, 0.615, 24.422], [7.552, 3.812, 16.836], [2.372, 2.367, 20.872], [4.447, 7.713, 18.653], [5.734, 7.584, 20.822], [2.546, 4.96, 12.424], [4.053, 8.705, 22.415], [4.134, 1.946, 18.833], [9.295, 7.301, 22.902], [7.634, 7.517, 19.172], [5.718, 4.779, 20.53], [8.932, 5.116, 16.697], [3.534, 4.84, 17.136], [5.709, 1.153, 15.252], [3.416, 8.432, 17.102], [5.992, 0.994, 18.768], [4.5, 4.678, 18.352], [5.66, 6.262, 15.22], [8.046, 6.118, 12.207], [9.923, 9.513, 13.854], [3.684, 10.161, 17.68], [9.102, 6.361, 18.131], [0.975, 2.053, 18.724], [8.887, 7.879, 17.032], [10.467, 1.285, 17.427], [9.087, 2.454, 17.208], [4.175, 5.008, 15.773], [2.813, 6.179, 17.406], [9.525, 8.015, 13.584], [3.889, 0.455, 15.239], [7.499, 2.28, 15.26], [2.558, 3.67, 17.149], [0.79, 9.742, 13.252], [2.388, 4.706, 20.034], [9.919, 9.774, 15.348], [7.771, 5.034, 19.006], [7.211, 7.144, 14.526]]}, "run_times": ["melt and quench of 2 cells with the learned potential PET-MAD, 64 runs (172 atoms): 3,131 to 8,071 s each on 4 vCPUs (AMD EPYC).", "r²SCAN relaxation, 128 runs (172 atoms): 114 to 1,486 s each on 16 vCPUs (AMD EPYC, Intel Xeon).", "HSE06 single point, 4 runs (172 atoms): 612 to 1,026 s each on 16 vCPUs (AMD EPYC, Intel Xeon)."]}